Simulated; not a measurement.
{"material": "amorphous Hf₇₀Mg₂₂Si₈ oxynitride with 20% N", "family": "amorphous high-κ oxides", "design": {"base": "Hf", "second": "Si", "second_percent": 8, "third": "Mg", "third_percent": 22, "fourth": null, "fourth_percent": 0, "nitrogen": 20}, "nominal_atomic_percent": {"Hf": 26.74, "Mg": 8.4, "N": 12.36, "O": 49.44, "Si": 3.06}, "method": "One cell of this glass, which learned potentials quenched from the melt and DFT then relaxed. One cell's values scatter about the glass's. Springs kept the hot anions from pairing. So fast a quench leaves more disorder than a real glass has, and the composition may really crystallise or unmix. VASP then calculated the cells in r²SCAN+rVV10 at one k-point, without spin. A cell counts as relaxed if no force is over 0.15 eV/Å. A learned potential proposes how the ions follow a strain or a field, and directions in which it slides are pinned. That can leave one cell's modulus a fifth too high. The moduli are Voigt's averages, an upper bound. Neighbours are counted within 1.32 times the cation's usual distance to its three nearest anions, and their means are over the cations. The mean bond length averages each kind of bond's median. The formation energy is from the elements' crystals and molecules, whose runs had their own cutoff and k-meshes, with no correction. The electrons' responses are plain r²SCAN's. The spectrum is of independent electrons on a finer mesh, with the empty bands raised by HSE06's shift. Tauc's line is fitted where α is 30,000 to 200,000 per cm, and no gap is given where it ends well below the cells' lowest transitions. The index is at 633 nm, from ε∞ in a finite field, with that spectrum's dispersion.", "check_against_measurements": {"summary": "Against measurements on dense films and bulk glasses of oxides and oxynitrides, this method's mean error, and its root-mean-square error in a change, were: density 1% low and 5% (45 cases); Young's modulus 18% low and 21% (29 cases); index 1% high and 3% (34 cases); dielectric constant κ 3% low and 37% (76 cases); Tauc gap 13% low and 23% (31 cases, and 1 with no value). Over amorphous materials of all sorts, they were 1% high and 2% for 50 bond lengths, and 1% high and 13% for 53 coordination numbers. No formation energy or thermal conductivity was compared.", "properties": {"density": {"bar": "met", "least_change_taken_as_resolved": "12%"}, "Young's modulus": {"bar": "missed, with an error in a change of 21% (23% among films), against a bar of 11% and 64% for predicting no change", "least_change_taken_as_resolved": "26%"}, "refractive index": {"bar": "missed, with an error in a change of 4.1% among films, against a bar of 3.5% and 19% for predicting no change", "least_change_taken_as_resolved": "7%"}, "dielectric constant κ": {"bar": "missed, with an error in a change of 37% (45% among films), against a bar of 15% and 90% for predicting no change", "least_change_taken_as_resolved": "57%"}, "Tauc gap": {"bar": "missed, with an error in a change of 23%, against a bar of 9% and 39% for predicting no change", "least_change_taken_as_resolved": "26%"}, "mean bond length": {"bar": "missed, with an error in a change of 2.7% among films, against a bar of 2% and 22% for predicting no change", "least_change_taken_as_resolved": "4%"}, "mean coordination number": {"bar": "missed, with an error in a change of 13% (15% among films), against a bar of 10% and 69% for predicting no change", "least_change_taken_as_resolved": "17%"}}}, "atoms_in_the_cell": {"Hf": 26, "Mg": 8, "N": 12, "O": 48, "Si": 3}, "density_g_per_cm3": 7.958, "youngs_modulus_gpa": 144.345, "mean_coordination": 5.73, "mean_bond_length_angstrom": 2.085, "formation_energy_ev_per_atom": -3.123, "static_dielectric_constant": 17.415, "refractive_index": 2.093, "tauc_gap_ev": 4.267, "bulk_modulus_gpa": 125.989, "shear_modulus_gpa": 55.133, "electronic_dielectric_constant": 4.221, "hse06_gap_between_levels_at_gamma_ev": 4.132, "failures": [], "structure_from_the_learned_potential": {"cubic_cell_side_angstrom": 10.726, "positions_angstrom": {"Hf": [[6.868, 8.195, 10.112], [9.895, 10.407, 10.519], [10.232, 2.656, 10.619], [8.484, 5.39, 0.491], [3.946, 6.446, 6.192], [3.308, 3.94, 4.023], [2.389, 1.315, 10.283], [5.497, 5.552, 8.804], [3.18, 7.001, 3.081], [1.8, 9.121, 8.163], [8.458, 6.218, 5.022], [0.209, 4.662, 2.9], [6.877, 3.087, 2.901], [7.87, 2.476, 8.476], [1.272, 1.366, 5.042], [9.038, 3.051, 5.449], [4.436, 1.069, 4.87], [8.832, 8.182, 2.205], [0.698, 7.258, 0.48], [3.81, 8.692, 0.124], [5.839, 8.842, 3.871], [7.046, 0.119, 1.348], [1.485, 9.95, 2.457], [2.909, 4.275, 0.827], [9.048, 5.865, 8.266], [5.174, 0.236, 8.485]], "Mg": [[4.184, 0.957, 1.976], [9.848, 1.56, 2.678], [8.838, 9.942, 4.721], [0.579, 7.374, 4.945], [10.529, 0.688, 7.633], [5.98, 6.226, 2.179], [5.288, 2.733, 10.304], [3.907, 2.861, 7.353]], "N": [[2.562, 5.688, 4.671], [10.646, 8.985, 1.321], [9.524, 1.373, 9.233], [3.889, 1.713, 9.038], [8.818, 4.681, 6.689], [5.785, 6.855, 7.039], [2.988, 2.494, 5.472], [2.006, 8.585, 4.043], [8.505, 7.536, 7.001], [7.446, 6.237, 9.414], [1.825, 10.467, 6.298], [8.197, 9.423, 0.312]], "O": [[4.68, 7.217, 4.463], [4.839, 7.995, 2.113], [9.69, 3.787, 1.533], [0.405, 7.866, 6.896], [9.808, 6.339, 1.836], [6.628, 9.169, 8.259], [8.157, 1.825, 3.744], [0.067, 0.147, 3.698], [5.566, 9.834, 0.154], [5.146, 2.817, 3.885], [1.204, 0.104, 9.119], [8.773, 1.166, 1.061], [2.012, 7.841, 9.757], [2.752, 0.69, 3.479], [1.959, 3.559, 2.668], [7.702, 9.716, 2.999], [4.258, 9.731, 5.103], [0.522, 1.059, 0.913], [10.151, 9.073, 8.829], [2.384, 8.133, 1.52], [1.583, 5.758, 1.58], [1.433, 3.253, 10.318], [9.547, 10.076, 6.521], [9.513, 8.077, 4.221], [10.606, 2.933, 3.954], [7.932, 1.927, 6.617], [10.333, 5.69, 4.496], [10.234, 6.222, 9.932], [4.163, 5.184, 2.387], [5.006, 7.263, 10.065], [6.085, 1.93, 1.35], [10.679, 2.093, 6.339], [2.945, 8.12, 6.649], [4.323, 4.657, 10.277], [3.679, 9.587, 8.933], [2.944, 10.521, 0.892], [5.469, 0.052, 3.121], [6.892, 9.097, 5.603], [6.954, 4.571, 1.51], [3.574, 2.427, 0.938], [5.18, 1.134, 6.692], [4.022, 4.851, 7.404], [6.259, 3.704, 8.754], [7.435, 7.1, 1.103], [7.173, 7.099, 3.635], [8.914, 3.98, 9.67], [7.837, 4.424, 4.191], [6.65, 1.198, 9.44]], "Si": [[6.851, 8.159, 6.965], [2.697, 9.295, 5.433], [9.756, 8.676, 7.276]]}}, "structure_relaxed_by_dft": {"cubic_cell_side_angstrom": 10.691, "positions_angstrom": {"Hf": [[6.844, 8.169, 10.077], [9.862, 10.364, 10.484], [10.172, 2.645, 10.582], [8.459, 5.375, 0.48], [3.909, 6.43, 6.168], [3.309, 3.934, 4.007], [2.369, 1.309, 10.27], [5.481, 5.531, 8.77], [3.169, 6.979, 3.061], [1.782, 9.08, 8.15], [8.425, 6.216, 5.001], [0.206, 4.655, 2.892], [6.866, 3.089, 2.88], [7.843, 2.457, 8.432], [1.267, 1.381, 5.01], [9.012, 3.04, 5.412], [4.451, 1.077, 4.867], [8.797, 8.154, 2.206], [0.694, 7.232, 0.489], [3.797, 8.654, 0.121], [5.82, 8.819, 3.857], [7.022, 0.134, 1.329], [1.478, 9.92, 2.448], [2.878, 4.252, 0.81], [9.051, 5.834, 8.232], [5.162, 0.227, 8.485]], "Mg": [[4.163, 0.96, 1.987], [9.827, 1.556, 2.652], [8.844, 9.938, 4.69], [0.606, 7.309, 4.952], [10.518, 0.699, 7.588], [5.953, 6.206, 2.142], [5.27, 2.737, 10.283], [3.906, 2.849, 7.344]], "N": [[2.52, 5.682, 4.65], [10.607, 8.959, 1.326], [9.504, 1.365, 9.184], [3.878, 1.705, 9.032], [8.756, 4.678, 6.641], [5.741, 6.852, 7.023], [2.999, 2.484, 5.458], [2.0, 8.561, 4.031], [8.456, 7.503, 6.975], [7.434, 6.222, 9.373], [1.806, 10.448, 6.291], [8.171, 9.389, 0.328]], "O": [[4.668, 7.188, 4.449], [4.826, 7.985, 2.095], [9.639, 3.782, 1.529], [0.387, 7.787, 6.898], [9.781, 6.322, 1.845], [6.611, 9.153, 8.234], [8.129, 1.801, 3.706], [0.049, 0.139, 3.693], [5.546, 9.81, 0.13], [5.148, 2.827, 3.884], [1.189, 0.097, 9.097], [8.756, 1.179, 1.031], [2.009, 7.798, 9.729], [2.742, 0.68, 3.479], [1.952, 3.536, 2.668], [7.677, 9.69, 2.989], [4.245, 9.705, 5.094], [0.526, 1.055, 0.925], [10.112, 9.018, 8.814], [2.368, 8.106, 1.515], [1.583, 5.738, 1.588], [1.419, 3.236, 10.289], [9.526, 10.034, 6.504], [9.485, 8.041, 4.221], [10.577, 2.91, 3.926], [7.925, 1.893, 6.572], [10.299, 5.649, 4.496], [10.212, 6.164, 9.926], [4.155, 5.166, 2.379], [4.991, 7.217, 10.05], [6.058, 1.935, 1.339], [10.664, 2.124, 6.322], [2.909, 8.099, 6.626], [4.291, 4.645, 10.234], [3.662, 9.547, 8.903], [2.942, 10.482, 0.901], [5.462, 0.067, 3.115], [6.868, 9.076, 5.578], [6.916, 4.55, 1.469], [3.561, 2.421, 0.95], [5.173, 1.133, 6.697], [4.009, 4.833, 7.369], [6.232, 3.681, 8.723], [7.415, 7.078, 1.088], [7.141, 7.078, 3.602], [8.878, 3.961, 9.608], [7.83, 4.419, 4.144], [6.644, 1.185, 9.431]], "Si": [[6.815, 8.143, 6.937], [2.68, 9.283, 5.419], [9.71, 8.629, 7.252]]}}, "run_times": ["melt and quench on the learned potential PET-MAD-S 1.6 (with VASP's single points, to correct its pressure), 6 runs (97 to 99 atoms): 5,085 to 7,210 s each on 4 vCPUs (AMD EPYC).", "r²SCAN+rVV10 relaxation in VASP, 6 runs (97 to 99 atoms): 263 to 429 s each on 16 vCPUs (AMD EPYC, Intel Xeon).", "r²SCAN response to a field in VASP, 4 runs (97 to 99 atoms): 765 to 1,807 s each on 16 vCPUs (AMD EPYC, Intel Xeon).", "r²SCAN+rVV10 force constants in VASP, 4 runs (97 to 99 atoms): 437 to 798 s each on 16 vCPUs (AMD EPYC, Intel Xeon).", "r²SCAN+rVV10 elastic constants in VASP, 6 runs (97 to 99 atoms): 639 to 1,410 s each on 16 vCPUs (AMD EPYC, Intel Xeon).", "HSE06 levels in VASP, 4 runs (97 to 99 atoms): 178 to 318 s each on 16 vCPUs (AMD EPYC).", "r²SCAN optical spectrum in VASP, 4 runs (97 to 99 atoms): 413 to 1,080 s each on 16 vCPUs (AMD EPYC, Intel Xeon)."]}